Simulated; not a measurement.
{"formula": "KCe2Se4", "space_group": "Imma", "property": "Bader charges", "method": {"name": "r²SCAN+rVV10, with Bader's analysis of the density", "program": "our DFT code", "known_error": "In our tests on over 100 crystals, our DFT code's and VASP's mean charges of an element differed by 0.01 e in the median, and by about 0.3 e at most, in perchlorates, where our DFT code's match a calculation with all the electrons."}, "notes": ["Sites are numbered by element in the order of the structure's list, and are given only where an element's atoms differ by 0.05 e or more.", "A Bader charge is not an oxidation state: in a salt it's usually smaller, and in an alloy it also counts how the atoms share the space.", "Our own script averages the atoms' charges, and gives any maximum of the density on a bond between two like atoms of a non-metal or metalloid to those atoms.", "Electrons between the atoms, as in an electride, count as an atom's unless the density has a maximum there.", "The remaining notes are on the crystal's structure and ground state.", "r²SCAN leaves the 4f electron of trivalent Ce at the Fermi level, which can make an insulator a metal. A partly filled 4f shell has several states in r²SCAN, and a calculation can end in one that is up to 0.1 eV per atom above the lowest.", "r²SCAN+rVV10 can give a metal moments that are too large, or that the real one lacks, and can choose the wrong order."], "caution": "The crystal's structure or ground state is in some doubt; see the notes after the results.", "structure": {"cell": {"a": 8.654, "b": 8.737, "c": 12.256}, "sites": [["K", "4c", 0.25, 0.25, 0.25], ["Ce", "4a", 0, 0, 0], ["Ce", "4d", 0.25, 0.25, 0.75], ["Se", "8h", 0, 0.0242, 0.7631], ["Se", "8i", 0.2211, 0.25, 0.9877]], "relaxed_in": "r²SCAN+rVV10", "starting_structure": "a calculated one from the Alexandria database"}, "values": {"mean_charges_e": {"K": 0.8, "Ce": 1.86, "Se": -1.13}, "charges_of_unlike_sites_e": {"Se1": -1.16, "Se2": -1.09}, "mean_basin_volumes_Å3": {"K": 20.7, "Ce": 20.7, "Se": 40.7}}, "ground_state": {"method": "r²SCAN+rVV10", "program": "our DFT code", "energy_above_hull_meV_per_atom": 96, "magnetic_order": "ferromagnetic", "kind_of_order_is_decided_in_this_method": false}, "notes_on_the_results": {"notes": ["The basins leave out 3% of the cell, where the density is under 0.001 electrons per bohr³.", "The remaining notes are on the crystal's structure and ground state.", "The magnetic order is undecided, since the lowest states are too close to rank with confidence."]}, "run_times": {"this_property": ["Our DFT code, r²SCAN+rVV10 single point with Bader charges (14 atoms, 192 k-points, spin-polarised): 3.2 min on 16 vCPUs (Intel Xeon)."]}}